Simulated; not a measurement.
{"formula": "Pb2CrO5", "space_group": "C2/m", "property": "band gap", "method": {"name": "HSE06, without phonons or spin–orbit coupling, but for the values that name the coupling", "program": "dft", "known_error": "We have no test on chromates, and in our tests on 35 oxides of other early transition metals with wide gaps, HSE06 lay 1.0 eV above the measured edge of absorption on average."}, "notes": ["The chromate ion also absorbs light below this gap, by an excitation within the ion, so the gap is no edge of absorption.", "HSE06's band edges were sought on its k-mesh, at points where the ground state's bands lie at or near their edges, and where its own levels pointed to a narrower gap. So a place that symmetry doesn't fix is usually taken from those bands, and is only rough.", "The change that spin–orbit coupling makes to the gap is from HSE06 made self-consistent with it.", "Coordinates of k are in the reciprocal axes of the conventional cell."], "structure": {"cell": {"a": 13.994, "b": 5.705, "c": 7.16, "beta": 114.59}, "sites": [["Pb", "4i", 0.0197, 0, 0.2656], ["Pb", "4i", 0.3576, 0, 0.8897], ["Cr", "4i", 0.3298, 0, 0.3394], ["O", "4g", 0, 0.2478, 0], ["O", "4i", 0.2044, 0, 0.2944], ["O", "4i", 0.403, 0, 0.5897], ["O", "8j", 0.1458, 0.2681, 0.7692]], "relaxed_in": "r²SCAN", "starting_structure": "a measured one from the Crystallography Open Database"}, "values": {"band_gap_eV": 2.65, "gap_type": "indirect", "valence_top_at": "near k = (0, 0.5, 0)", "conduction_bottom_at": "Γ", "least_direct_gap_eV": 3.01, "least_direct_gap_at": "zone-boundary point k = (1, 0, −0.5)", "band_gap_with_spin_orbit_eV": 2.68, "least_direct_gap_with_spin_orbit_eV": 3.03}, "measured": ["Measured on Pb2CrO5 (C2/m): band gap 2.4 eV (film, spectral photoconductivity)."], "ground_state": {"method": "r²SCAN", "program": "dft", "energy_above_hull_meV_per_atom": 0, "band_gap_eV": 1.92, "band_gap_with_spin_orbit_eV": 1.95, "magnetic_order": "none"}, "run_times": {"this_property": ["HSE06 single point with band energies, 2 runs (16 atoms): 32 s (16 k-points, bands at 1 k-point) and 38 s (48 k-points, bands at 5 k-points) on 16 vCPUs (AMD EPYC).", "HSE06+SOC single point with band energies (16 atoms, 16 k-points, bands at 1 k-point): 2.4 min on 16 vCPUs (AMD EPYC).", "Together these used 57 vCPU-minutes."]}}